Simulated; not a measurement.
{"formula": "TiNiPtZn", "space_group": "I-4m2", "property": "core-level shift in X-ray photoemission", "of": {"line": "Ti 2p", "reference": "titanium, in space group 194"}, "method": {"name": "r²SCAN without spin–orbit coupling, with a core electron lifted to the Fermi level on one atom in a supercell of 32 atoms, and the valence electrons relaxed (ΔSCF). Our own script subtracts the reference crystal's result", "program": "VASP 6.6.1", "known_error": "In our tests on 43 lines of metals it missed the measured shifts by 0.3 eV on average, and Pd's and Pt's in intermetallics were about 0.6 too high."}, "notes": ["A positive shift is a higher binding energy than the reference's. The initial-state part is from the level's depth in the ground state, and the screening part is positive where the hole is screened less well than in the reference. Satellites, vibrations and surfaces are left out.", "The level's depth is from the crystal's own cell, and the screening part from two runs of the supercell with the same settings, with the hole and without. There the hole's atom is a species of its own, and the others may have softer PAW files.", "The reference was calculated at its measured structure."], "values": {"binding_energy_from_the_fermi_level_eV": 454.54, "binding_energy_shift_eV": 0.74, "initial_state_part_eV": 0.75, "screening_part_eV": -0.01, "counted_from": "the Fermi level", "reference_counted_from": "the Fermi level"}, "structure": {"cell": {"a": 3.85, "c": 7.294}, "sites": [["Ti", "2a", 0, 0, 0], ["Ni", "2c", 0, 0.5, 0.25], ["Pt", "2d", 0, 0.5, 0.75], ["Zn", "2b", 0, 0, 0.5]], "relaxed_in": "r²SCAN", "starting_structure": "a calculated one from the Alexandria database"}, "ground_state": {"method": "r²SCAN", "program": "our DFT code", "energy_above_hull_meV_per_atom": 0, "magnetic_order": "none"}, "run_times": {"this_property": ["VASP, r²SCAN ground state with its core levels, 2 runs: 37 s (2 atoms, 6,776 k-points) and 2.8 min (4 atoms, 3,888 k-points) on 16 vCPUs.", "VASP, r²SCAN ΔSCF core-level binding energy from a ground state and a core-hole run, 2 runs: 5.8 min (32 atoms, 75 k-points) and 8.3 min (36 atoms, 4×4×4 k-mesh) on 16 vCPUs.", "Together these used 4.7 vCPU-hours.", "Its runs, timed or not, include those on its reference."]}}